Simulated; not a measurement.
{"formula": "K3La2AcSe6", "space_group": "C2/m", "property": "spin–orbit splittings at the band edges", "method": {"name": "r²SCAN with spin–orbit coupling", "program": "dft", "known_error": "In our tests on 11 semiconductors with no atom heavier than tellurium, r²SCAN's split-off energies were typically 5% under the measured ones (in Carrier and Wei, arXiv:cond-mat/0403409), while its gaps are usually too narrow, and its spin splittings have had only one test against measurement (Sakano et al., arXiv:1205.3005)."}, "notes": ["The bands, and so the gap, were made self-consistent with spin–orbit coupling, with no atom moved.", "The crystal has an inversion, which with time reversal keeps every level twofold, so no band's spins are split.", "Coordinates of k are in the reciprocal axes of the conventional cell.", "The remaining notes are on the crystal's structure and ground state.", "The gap in r²SCAN+rVV10 is typically 20 to 30% too narrow, by our tests.", "With spin–orbit coupling a gap in r²SCAN+rVV10 is usually too narrow, so it needn't be nearer the real one than the gap without."], "caution": "Some of these results are doubtful; see the notes after them.", "values": {"r²SCAN_gap_without_the_coupling_eV": 2.7, "r²SCAN_gap_with_the_coupling_eV": 2.57, "valence_top_at": "Γ", "conduction_bottom_at": "zone-boundary point k = (0, 1, 0)", "valence_spin_splitting_meV": 0, "valence_spin_splitting_coefficient_α_eV_Å": 0, "conduction_spin_splitting_meV": 0, "conduction_spin_splitting_coefficient_α_eV_Å": 0}, "structure": {"cell": {"a": 7.728, "b": 13.386, "c": 7.975, "beta": 108.86}, "sites": [["K", "2a", 0, 0, 0], ["K", "4g", 0, 0.3341, 0], ["La", "4h", 0, 0.1668, 0.5], ["Ac", "2d", 0, 0.5, 0.5], ["Se", "4i", 0.232, 0, 0.718], ["Se", "8j", 0.243, 0.3297, 0.7179]], "relaxed_in": "r²SCAN+rVV10", "starting_structure": "a calculated one from the Alexandria database"}, "ground_state": {"method": "r²SCAN+rVV10", "program": "dft", "energy_above_hull_meV_per_atom": 2, "magnetic_order": "none"}, "notes_on_the_results": {"notes": ["Without the coupling, the valence edge at Γ has three levels within 142 meV. With it, the second pair of levels there lies 112 meV lower than the first, and the third 435 meV lower. The closest fit to one threefold level has a split-off energy of 359 meV. That doesn't count as a value, since without the coupling another level lies only 264 meV beyond them, and may be among those pairs.", "Without the coupling, the conduction edge isn't a threefold level that lies clear of the other bands, so it gets no split-off energy."]}, "run_times": {"this_property": ["r²SCAN single point, 2 runs (12 atoms): 23 s (3×3×3 k-mesh) and 58 s (96 k-points) on 4 vCPUs (Intel Xeon).", "r²SCAN single point with band energies, 2 runs (12 atoms, 3×3×3 k-mesh): 15 s (bands at 45 k-points) and 30 s (bands at 80 k-points) on 16 vCPUs (Intel Xeon).", "r²SCAN single point with band energies (12 atoms, 3×3×3 k-mesh, bands at 11 k-points): 24 s on 4 vCPUs (Intel Xeon).", "r²SCAN+SOC single point with band energies (12 atoms, 3×3×3 k-mesh, with a search for the band edges over many further k-points): 21 min on 16 vCPUs (Intel Xeon).", "Together these used 5.9 vCPU-hours."]}}